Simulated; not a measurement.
{"formula": "NaBa4CuO4(CO3)2", "space_group": "I-42m", "property": "band gap under pressure", "method": {"name": "r²SCAN, from cells of slightly less and more volume with the shape and atoms relaxed, at 0 K", "program": "dft", "known_error": "In our tests of r²SCAN on nine mostly stiff crystals without moments, the gap's dE/d ln V was on average 1.0 eV from the measured one and its dE/dP 7 meV per GPa, though a soft crystal's error per GPa can be many times that."}, "notes": ["The remaining notes are on the crystal's structure and ground state.", "In our tests on oxides and fluorides of Cu or Ag that is beyond divalent, the gap in r²SCAN was typically 45 to 65% narrower than HSE06's, which may itself be too wide."], "values": {"gap_slope_with_pressure_meV_per_GPa": 24.3, "gap_slope_with_log_volume_eV": -1.86, "least_direct_gap_slope_with_log_volume_eV": -1.99, "hydrostatic_bulk_modulus_GPa": 76.8}, "structure": {"cell": {"a": 5.826, "c": 15.427}, "sites": [["Na", "2a", 0, 0, 0], ["Ba", "8h", 0, 0.5, 0.1173], ["Cu", "2b", 0, 0, 0.5], ["C", "4e", 0, 0, 0.2322], ["O", "4e", 0, 0, 0.148], ["O", "8i", 0.1367, 0.1367, 0.2722], ["O", "8i", 0.2229, 0.2229, 0.5024]], "relaxed_in": "r²SCAN", "starting_structure": "a calculated one from the Materials Project"}, "ground_state": {"method": "r²SCAN", "program": "dft", "energy_above_hull_meV_per_atom": 0, "band_gap_eV": 1.53, "magnetic_order": "none"}, "notes_on_the_results": {"notes": ["With 2% less and more volume (steps of 0.02 in ln V), and the shape and atoms relaxed, the pressure changes by +1.61 and −1.46 GPa, which is a bulk modulus of 76.8 GPa. Each 1% of volume changes a by 0.32% and c by 0.37%.", "The r²SCAN gap changes by +38 meV when squeezed and by −37 meV when stretched, so dE/d ln V is −1.86 eV and dE/dP is 24.3 meV per GPa.", "The least direct gap changes by +40 meV when squeezed and by −40 meV when stretched, so its dE/d ln V is −1.99 eV and its dE/dP is 25.9 meV per GPa."]}, "run_times": {"this_property": ["r²SCAN relaxation in a fixed cell, 5 runs (18 atoms, 147 k-points): from 10 s (2 steps) to 28 s (4 steps) on 16 vCPUs (AMD EPYC), summing to 89 s.", "r²SCAN single point with band energies, 3 runs (18 atoms, 32 k-points, bands at 33 k-points): 21 to 24 s each on 4 vCPUs (AMD EPYC), summing to 67 s.", "Together these used 28 vCPU-minutes."]}}